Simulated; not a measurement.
{"formula": "C3H5N7O7", "space_group": "Pc", "property": "effective masses", "method": {"name": "r²SCAN+rVV10 without spin–orbit coupling or phonons, as the bare bands' conductivity masses, averaged over each edge's carriers at 300 K", "program": "The DFT code and BoltzTraP2 26.3.1"}, "notes": ["A carrier's mass is the harmonic mean over directions.", "The distance to the next band is the least at one k-point, among the states within 0.1 eV of the edge.", "A density-of-states mass gives the effective density of states at 300 K, and can lie under the conductivity mass where a band isn't parabolic.", "Values are capped at 50 mₑ. A heavier mass is only rough, and the interpolation's noise can make it far too light.", "Coordinates of k are in the reciprocal axes of the conventional cell.", "The remaining notes are on the crystal's structure and ground state.", "In a crystal of molecules, the gap in r²SCAN+rVV10 was typically 35 to 45% narrower than by G₀W₀ in our tests."], "caution": "Some of these results are doubtful; see the notes after them.", "structure": {"cell": {"a": 4.901, "b": 9.988, "c": 9.595, "beta": 116.02}, "sites": [["C", "2a", 0, 0.0049, 0], ["C", "2a", 0.118, 0.1319, 0.031], ["C", "2a", 0.2644, 0.212, 0.5745], ["H", "2a", 0.5634, 0.5025, 0.1853], ["H", "2a", 0.5871, 0.426, 0.3491], ["H", "2a", 0.6506, 0.2716, 0.1969], ["H", "2a", 0.7737, 0.0347, 0.4394], ["H", "2a", 0.8867, 0.4911, 0.8522], ["O", "2a", 0.0101, 0.2047, 0.7188], ["O", "2a", 0.1243, 0.3576, 0.0109], ["O", "2a", 0.1366, 0.4012, 0.6684], ["O", "2a", 0.4323, 0.3983, 0.4959], ["O", "2a", 0.4609, 0.2034, 0.4031], ["O", "2a", 0.6893, 0.2549, 0.9107], ["O", "2a", 0.8221, 0.3355, 0.2463], ["N", "2a", 0.1333, 0.2777, 0.6585], ["N", "2a", 0.2477, 0.0728, 0.5686], ["N", "2a", 0.3902, 0.274, 0.4894], ["N", "2a", 0.4227, 0.1265, 0.1138], ["N", "2a", 0.5061, 0.0034, 0.1399], ["N", "2a", 0.7032, 0.4502, 0.2841], ["N", "2a", 0.9663, 0.2562, 0.9817]], "relaxed_in": "r²SCAN+rVV10", "starting_structure": "a measured one from the Crystallography Open Database"}, "values": {"electron_mass_mₑ": 16, "electron_masses_by_direction_mₑ": {"at 10° from the normal to the bc plane": 7.3, "at 10° from c": 29, "along b": "over 50"}, "electron_density_of_states_mass_mₑ": 14, "effective_density_of_conduction_states_at_300_K_per_cm3": 1.4e+21, "conduction_bottom_at": "zone-boundary point k = (0.5, 0, 0)", "distance_to_the_next_conduction_band_eV": 0.0, "hole_mass_mₑ": 16, "hole_masses_by_direction_mₑ": {"at 6° from c": 10, "along b": 22, "at 6° from the normal to the bc plane": 25}, "hole_density_of_states_mass_mₑ": 14, "effective_density_of_valence_states_at_300_K_per_cm3": 1.2e+21, "valence_top_at": "near k = (0.28, 0.5, −0.2)", "distance_to_the_next_valence_band_eV": 0.0}, "ground_state": {"method": "r²SCAN+rVV10", "program": "dft", "energy_above_hull_meV_per_atom": 700, "magnetic_order": "none"}, "notes_on_the_results": {"notes": ["Electrons, whose edge lies at the zone-boundary point k = (0.5, 0, 0): 7.33 mₑ at 10° from the normal to the bc plane, 28.8 at 10° from c and 58 along b, with a harmonic mean of 15.9. Their density-of-states mass, with all bands and valleys, is 14.4 mₑ. At the edge's own wavevector, the next band lies 0.07 eV higher. Among the states within 0.1 eV of the edge, that vertical distance falls to zero.", "HSE06 puts the conduction bottom at zone-boundary point k = (0.5, 0.5, 0), so the electrons' masses may differ from these."], "on_the_method": {"known_error": "We have no test on crystals of molecules or on bands as narrow as its electrons' and holes', whose masses depend strongly on the functional, and whose real carriers often hop as small polarons."}}, "run_times": {"this_property": ["r²SCAN+rVV10 single point with band energies, 6 runs (44 atoms, 24 k-points): from 9 s (bands at 2 k-points) to 92 s (bands at 320 k-points) on 16 vCPUs (AMD EPYC), summing to 4.4 min.", "BoltzTraP2, band interpolation and Boltzmann transport (44 atoms, 8 bands, 299 irreducible k-points): 6 s on 4 vCPUs (AMD EPYC).", "Together these used 71 vCPU-minutes."]}}